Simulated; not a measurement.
{"formula": "Na2CdGe2S6", "space_group": "Cc", "property": "relaxed structure and ground state", "method": {"name": "PBE0", "program": "dft", "in_general": "The crystal is relaxed with density functional theory in a plane-wave PAW code, using PBE0, a hybrid functional with a quarter of exact exchange, with spin. DFT starts from a learned potential's guess (PET-MAD or PET-OMat) where that lies near the starting structure, and from the starting structure too where the guess goes far. A few collinear magnetic orders are tried wherever a moment survives, and the relaxation keeps the starting symmetry unless such an order lowers it. All this is at 0 K, for perfectly ordered crystals, without zero-point energy, spin–orbit coupling, a Hubbard U or long-range dispersion forces. Here r²SCAN relaxes each crystal first and searches its magnetic orders. PBE0 then relaxes it again on a coarser k-mesh, and its energy is corrected to the usual mesh by the change that r²SCAN shows between the two. In HSE06, where we tested it, that leaves an error of about 2 meV per atom in an insulator, and up to 20 in a metal. Where both functionals give a crystal no moments and a gap of over 0.15 eV, and r²SCAN shows that the coarser mesh displaces its structure, that is corrected in the same way.", "caveats": ["PBE0 is meant for wide gaps. In our tests, those that it put under 5 eV were 0.5 eV too wide on average, though ZnO's and AgCl's were a little too narrow."]}, "structure": {"cell": {"a": 7.436, "b": 12.708, "c": 11.678, "beta": 98.94}, "sites": [["Na", "4a", 0, 0.0136, 0], ["Na", "4a", 0.1031, 0.2965, 0.6382], ["Cd", "4a", 0.1635, 0.249, 0.2908], ["Ge", "4a", 0.0338, 0.6377, 0.5138], ["Ge", "4a", 0.3545, 0.023, 0.7648], ["S", "4a", 0.0958, 0.0537, 0.2752], ["S", "4a", 0.1039, 0.4316, 0.8487], ["S", "4a", 0.2925, 0.3413, 0.1278], ["S", "4a", 0.3495, 0.186, 0.8162], ["S", "4a", 0.3621, 0.2782, 0.4865], ["S", "4a", 0.3872, -0.0021, 0.5769]], "relaxed_in": "PBE0", "starting_structure": "a measured one from the Crystallography Open Database", "before_relaxation": {"space_group": "Cc", "cell": {"a": 7.312, "b": 12.672, "c": 11.528, "beta": 98.87}, "sites": [["Na", "4a", 0, 0.0115, 0], ["Na", "4a", 0.1003, 0.3, 0.6318], ["Cd", "4a", 0.1667, 0.2487, 0.2923], ["Ge", "4a", 0.0409, 0.6372, 0.5148], ["Ge", "4a", 0.3569, 0.0246, 0.7662], ["S", "4a", 0.0958, 0.0547, 0.2756], ["S", "4a", 0.1126, 0.4341, 0.8487], ["S", "4a", 0.3017, 0.3436, 0.1314], ["S", "4a", 0.3496, 0.1869, 0.8219], ["S", "4a", 0.3713, 0.2794, 0.4874], ["S", "4a", 0.3872, 0.0006, 0.5772]]}}, "values": {"volume_Å3_per_atom": 24.78, "density_g_per_cm3": 3.02, "formation_energy_eV_per_atom": -0.784, "band_gap_eV": 4.14, "least_direct_gap_eV": 4.14, "magnetic_order": "none"}, "measured": ["Measured at an unlisted temperature: a = 7.312 Å, b = 12.672 Å, c = 11.528 Å and β = 98.87° (Li et al., Dalton Transactions, 2017; COD 7041835). The relaxed volume is 3.3% larger. In the measured cell, the relaxed fractional coordinates put every atom within 0.10 Å of its measured place."], "notes_on_the_results": {"notes": ["Relaxed Na₂CdGe₂S₆: space group Cc, 22 atoms in the primitive cell, 24.78 Å³ per atom, 3.02 g/cm³", "Neighbours: Na1 has 6 S at 2.83 to 3.36 Å. Na2 has 5 S at 2.82 to 3.05 Å. Cd has 4 S (1 at 2.53, 1 at 2.54 and 2 at 2.55 Å) [CdS₄ tetrahedron, angles 99 to 119°]. Ge1 and Ge2 have 4 S at 2.16 to 2.28 Å [GeS₄ tetrahedron, angles 98 to 115°]. S1 and S3 have 1 Ge at 2.18 Å, 1 Cd at 2.53 to 2.55 Å (Ge–S–Cd 97 to 106°) and 2 Na at 2.89 to 3.22 Å. S2 and S6 have 2 Ge at 2.25 to 2.28 Å (107 to 109° apart) and 2 Na at 2.88 to 3.36 Å. S4 has 1 Ge at 2.16 Å, 1 Cd at 2.54 Å (Ge–S–Cd 103°) and 1 Na at 2.91 Å. S5 has 1 Ge at 2.19 Å, 1 Cd at 2.55 Å and 2 Na at 2.82 and 2.83 Å. The shortest Cd–Ge distance is 3.54 Å, Ge–Ge 3.63 Å and Na–Ge 3.77 Å.", "Formation energy: −0.784 eV per atom, from bcc Na (space group Im-3m), hcp Cd (space group P6_3/mmc), Ge (space group Fd-3m) and orthorhombic S₈ (space group Fddd).", "Magnetism: no moments.", "r²SCAN had relaxed the crystal to 24.39 Å³ per atom.", "Band gap (PBE0): 4.14 eV, direct, at Γ. On this structure r²SCAN's gap is 2.82 eV, and direct. PBE0 is meant for wide gaps. In our tests, those that it put under 5 eV were 0.5 eV too wide on average, though ZnO's and AgCl's were a little too narrow."]}, "run_times": {"this_calculation": ["The learned potential PET-MAD, first guess at the structure, which DFT may not use (22 atoms): 12 s on 4 vCPUs (AMD EPYC).", "r²SCAN single point, 3 runs (22 atoms): from 11 s to 25 s (both of those: 75 k-points) on 16 vCPUs, summing to 51 s.", "r²SCAN single point (22 atoms, 12 k-points): 38 s on 4 vCPUs (Intel Xeon).", "r²SCAN relaxation (22 atoms, 24 k-points, 5 steps): 24 s on 16 vCPUs (Intel Xeon).", "PBE0 relaxation (22 atoms, 12 k-points, 6 steps): 58 s on 16 vCPUs (AMD EPYC).", "r²SCAN single point with band energies (22 atoms, 18 k-points, bands at 53 k-points): 28 s on 16 vCPUs (Intel Xeon).", "r²SCAN single point with band energies (22 atoms, 18 k-points, bands at 5 k-points): 35 s on 4 vCPUs (Intel Xeon).", "PBE0 single point with band energies (22 atoms, 18 k-points, bands at 1 k-point): 2.1 min on 16 vCPUs (Intel Xeon).", "Together these used 82 vCPU-minutes."]}}